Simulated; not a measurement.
{"formula": "SrCd4O5", "space_group": "I4/m", "property": "relaxed structure and formation energy", "method": {"name": "r²SCAN", "program": "dft", "known_error": "On oxides and halides in our tests, it missed measured formation enthalpies by 0.07 eV per atom and volumes by 1% on average. Its competing phases and elements may have used any of our builds. Put on one zero, their energies agreed within 0.13 meV per atom in nine of ten, but about one magnetic run in fifty ended in another state."}, "notes": ["A learned potential took the relaxation's first steps, and DFT finished it. No distortion of lower symmetry was looked for, except any that an order of spins or orbitals brings, so the crystal may be unstable against one.", "The hull is built from a list of measured and predicted phases of these elements, in the same method. Most of those were relaxed by a learned potential and then loosely by DFT, which in a few left the potential's cell as it was.", "A label such as O1 counts that element's sites, in the structure's order.", "The formation energy is relative to fcc Sr (ferromagnetic in r²SCAN, unlike the real metal; the moments lower that metal by about 8 meV per Sr atom), hcp Cd and O₂ molecules.", "The gap of an oxide of Zn, Cd, In or tetravalent Sn in r²SCAN is often half the real one."], "values": {"formation_energy_eV_per_atom": -1.598, "energy_above_hull_meV_per_atom": 6, "cohesive_energy_eV_per_atom": 3.63, "band_gap_eV": 0.85, "gap_is_direct": false, "least_direct_gap_eV": 1.32, "density_g_per_cm3": 7.44, "volume_Å3_per_atom": 13.77, "magnetic_order": "none", "dimensions_of_bonding": 3, "is_polar": false, "nearest_neighbours_Å": {"Cd–O": 2.27, "Sr–O": 2.43}, "neighbours": {"Sr": "6 O (2 at 2.43 and 4 at 2.49 Å) [SrO₆ octahedron]", "Cd": "6 O at 2.27 to 2.43 Å [CdO₆ octahedron, angles 87 to 96°]", "O1": "4 Cd at 2.39 Å and 2 Sr at 2.43 Å", "O2": "5 Cd at 2.27 to 2.43 Å and 1 Sr at 2.49 Å"}, "shortest_distances_of_other_pairs_Å": {"Cd–Cd": 3.35, "Sr–Cd": 3.36}, "lowest_mixture_of_other_formulas": [{"formula": "CdO", "space_group": "Fm-3m", "share_of_atoms": 0.6, "formation_energy_eV_per_atom": -1.257, "structure_is_from": "the Materials Project"}, {"formula": "SrCdO2", "space_group": "Pnma", "share_of_atoms": 0.4, "formation_energy_eV_per_atom": -2.124, "structure_is_by_analogy": true}], "energy_above_that_mixture_meV_per_atom": 6}, "structure": {"cell": {"a": 7.527, "c": 4.861}, "sites": [["Sr", "2a", 0, 0, 0], ["Cd", "8h", 0.1984, 0.3996, 0], ["O", "2b", 0, 0, 0.5], ["O", "8h", 0.1109, 0.6879, 0]], "relaxed_in": "r²SCAN", "before_relaxation": {"source": "a calculated one, made by putting other elements into a structure from the Materials Project or the Crystallography Open Database and relaxing it with the learned potential PET-OMat", "space_group": "I4/m", "cell": {"a": 7.64, "c": 4.944}, "sites": [["Sr", "2a", 0, 0, 0], ["Cd", "8h", 0.1983, 0.4009, 0], ["O", "2b", 0, 0, 0.5], ["O", "8h", 0.1113, 0.6888, 0]]}}, "notes_on_the_results": {"notes": ["Through its 6 O, Sr shares edges with 12 Cd, and corners with 2 Sr (Sr–O–Sr 180°) and 4 Cd. Through its 6 O, Cd shares edges with 3 Sr and 9 Cd, and corners with 1 Sr and 5 Cd (Cd–O–Cd 174 to 180°).", "Another structure of this formula, one from Alexandria in space group C2/m, lies 3 meV per atom above the crystal, which counts as a tie, and has nearly the same volume.", "No moments survive from a start with parallel spins.", "The band gap is indirect, from a point near k = (0.36, 0.14, 0.53) to Γ. The least direct gap lies at Γ. Here k is in the reciprocal axes of the conventional cell."]}, "run_times": {"relaxation_and_ground_state": ["The learned potential PET-MAD, first guess at the structure, which DFT may not use (10 atoms): 8 s on 4 vCPUs (AMD EPYC).", "r²SCAN single point, 3 runs (10 atoms): from 7 s (320 k-points) to 21 s (360 k-points) on 4 vCPUs (Intel Xeon), summing to 43 s.", "r²SCAN relaxation (10 atoms, 160 k-points, 4 steps): 13 s on 4 vCPUs (Intel Xeon Platinum 8488C).", "r²SCAN single point with band energies, 2 runs (10 atoms, 160 k-points): 11 s (bands at 126 k-points) and 12 s (bands at 20 k-points) on 4 vCPUs.", "Together these used 5.8 vCPU-minutes."]}}